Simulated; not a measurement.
{"formula": "La2Rh4PdGe3", "space_group": "P-4m2", "property": "Bader charges", "method": {"name": "r²SCAN, with Bader's analysis of the density", "program": "our DFT code", "known_error": "In our tests on over 100 crystals, our DFT code's and VASP's mean charges of an element differed by 0.01 e in the median, and by about 0.3 e at most, in perchlorates, where our DFT code's match a calculation with all the electrons."}, "notes": ["Sites are numbered by element in the order of the structure's list, and are given only where an element's atoms differ by 0.05 e or more.", "A Bader charge is not an oxidation state: in a salt it's usually smaller, and in an alloy it also counts how the atoms share the space.", "Our own script averages the atoms' charges, and gives any maximum of the density on a bond between two like atoms of a non-metal or metalloid to those atoms.", "Electrons between the atoms, as in an electride, count as an atom's unless the density has a maximum there."], "structure": {"cell": {"a": 4.192, "c": 10.616}, "sites": [["La", "2g", 0, 0.5, 0.2593], ["Rh", "1a", 0, 0, 0], ["Rh", "1b", 0.5, 0.5, 0], ["Rh", "2g", 0, 0.5, 0.6489], ["Pd", "1c", 0.5, 0.5, 0.5], ["Ge", "1d", 0, 0, 0.5], ["Ge", "2g", 0, 0.5, 0.8784]], "relaxed_in": "r²SCAN", "starting_structure": "a calculated one from the Alexandria database"}, "values": {"mean_charges_e": {"La": 1.61, "Rh": -0.72, "Pd": -0.42, "Ge": 0.02}, "charges_of_unlike_sites_e": {"Rh1": -0.63, "Rh2": -0.61, "Rh3": -0.81, "Ge1": -0.04, "Ge2": 0.05}, "mean_basin_volumes_Å3": {"La": 20.6, "Rh": 19.5, "Pd": 18.2, "Ge": 16.3}}, "ground_state": {"method": "r²SCAN", "program": "our DFT code", "energy_above_hull_meV_per_atom": 66, "magnetic_order": "none"}, "run_times": {"this_property": ["Our DFT code, r²SCAN single point with Bader charges (10 atoms, 486 k-points): 53 s on 4 vCPUs (AMD EPYC)."]}}